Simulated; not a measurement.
{"formula": "SrAlF5", "space_group": "P2_1/c", "property": "point defect", "of": {"defect": "La on Sr's site", "site": ["Sr", "4e", 0.1752, 0.2183, 0.3595]}, "method": {"name": "r²SCAN supercell at one k-point, searched from several starting structures in PBEsol, corrected for its size, and set against HSE06's band edges", "program": "VASP 6.6.1, with our DFT code for the band edges and the permittivity, and pydefect 0.10.1 for the correction"}, "notes": ["Only the nearest neighbours are listed, so longer bonds may be left out.", "The remaining notes are on the crystal's structure and ground state.", "The gap of a halide in r²SCAN is typically 25 to 35% too narrow, by our tests."], "caution": "Some of these results are doubtful; see the notes after them.", "values": {"stable_charges": null, "transition_levels": null, "formation_energy_with_fermi_level_at_valence_band_top_eV": null, "formation_energy_with_fermi_level_in_mid_gap_eV": null}, "structure": {"cell": {"a": 8.93, "b": 7.446, "c": 13.425, "beta": 127.51}, "sites": [["Sr", "4e", 0.1752, 0.2183, 0.3595], ["Sr", "4e", 0.2642, 0.7202, 0.5395], ["Al", "4e", 0.2961, 0.206, 0.6641], ["Al", "4e", 0.3052, 0.6962, 0.3133], ["F", "4e", 0.0747, 0.2142, 0.6367], ["F", "4e", 0.1179, 0.7303, 0.1507], ["F", "4e", 0.1517, 0.5616, 0.3314], ["F", "4e", 0.2226, 0.611, 0.8489], ["F", "4e", 0.2295, 0.0511, 0.5428], ["F", "4e", 0.2392, 0.1111, 0.0604], ["F", "4e", 0.3704, 0.0122, 0.7757], ["F", "4e", 0.3978, 0.1628, 0.3023], ["F", "4e", 0.458, 0.6901, 0.7865], ["F", "4e", 0.4906, 0.6811, 0.4766]], "relaxed_in": "r²SCAN", "starting_structure": "a measured one from the Crystallography Open Database"}, "ground_state": {"method": "r²SCAN", "program": "our DFT code", "energy_above_hull_meV_per_atom": 0, "magnetic_order": "none"}, "notes_on_the_results": {"notes": ["Charges from +1 to −1 were calculated, in a supercell of 112 atoms whose images lie 11.6 Å apart. There, at one mean-value k-point, away from Γ, VASP relaxed 13 defect structures with PBEsol, and then, with r²SCAN, the best at each charge that the defect held. A relaxation stops, often at its first step in the second functional, once it is predicted to gain under 4 meV more in the first or 8 meV in the second, and that gain is counted. One that runs out of steps may have up to 50 meV left. The size correction (after Kumagai and Oba) uses a static permittivity of 6.6 to 7.2 by axis. Of two sites it is on the one that is lowest at a charge of +1, by 0.05 eV in PBEsol. Its other charges were started only there, and on another site its levels may differ.", "The band edges are HSE06's, by our DFT code, 9.8 eV apart. Aligned by the mean electrostatic potential, HSE06's valence-band top lies 1.12 eV below r²SCAN's, and its conduction-band bottom 0.26 eV above r²SCAN's, whose gap is 8.44 eV with the supercell's settings. Unless it is said below, a deep level stays put while those edges move, so its depth changes by that edge's shift.", "The defect's levels aren't settled, since at a charge of −1 a run didn't finish or didn't settle.", "The study goes on without counting those runs of the defect, so none of the numbers below is settled. As the Fermi level rises through the gap, the defect's charge goes from +1 to 0. (+1/0) lies 8.75 eV above the valence-band top and 1.06 eV below the conduction-band bottom. A missing state could only deepen the donor level.", "At a charge of +1, it has 9 F at 2.43 to 2.62 Å, where Sr had 9 F at 2.51 to 2.71 Å. At a charge of 0, with one unpaired electron and 87% of the atoms' spin on one La, it has 9 F at 2.52 to 2.77 Å, where Sr had 9 F at 2.51 to 2.71 Å.", "Formation energy, not settled: −1.62 eV with the Fermi level in mid-gap (−6.53 eV at the valence-band top and 2.23 eV at the conduction-band bottom), under the conditions of growth that favour the defect most, with chemical potentials, counted from the elements at 0 K, of −2.55 eV for La and −2.59 eV for Sr, in equilibrium with elemental Al, solid AlF₃ from the Materials Project and solid LaF₃ from the Materials Project. Where the energy is below zero, the defect would form until it had moved the Fermi level.", "At a charge of 0 the defect can capture a hole from the valence-band top, which frees 8.75 eV. Its luminescence isn't settled, since its levels aren't, so these numbers are only for information. The atoms then move, by 4.0 amu^½ Å in mass-weighted distance, and give 1.49 eV to phonons, so the emission peaks at 7.26 eV. Of that relaxation, 0.60 eV is the correction for the cell's size, mostly for the ions' polarisation beyond it. The motion and its forces are only those within the cell. By the forces that set off that motion, the phonons' mean energy is 48 meV, and so the Huang–Rhys factor is 31. That makes the band 0.63 eV wide at half its height in the cold, and 0.74 eV at 300 K. The two states' parabolas cross 8.8 eV up, which is the classical barrier to capture without light. Any error in HSE06's gap passes into these energies.", "At a charge of −1 at least one starting structure didn't settle, or rearranged the whole cell, and is left out. Where La has a partly filled d or f shell, its levels are less sure, since r²SCAN misplaces such a shell."], "on_the_method": {"known_error": "Twenty donors' levels were 0.15 eV from measured ones on average, but the seven deeper than 0.1 eV were 0.4 off and the worst 1.4; formation energies were 0.5 eV off for Schottky and Frenkel pairs, nearly all in halides, and a like calculation of neutral oxygen vacancies was 0.8 eV off."}}, "run_times": {"this_property": ["Our DFT code, r²SCAN single point (56 atoms, 18 k-points): 13 s on 16 vCPUs (Intel Xeon).", "Our DFT code, HSE06 single point with band energies (56 atoms, 8 k-points, bands at 2 k-points): 1.7 min on 32 vCPUs (AMD EPYC).", "Our DFT code, r²SCAN single point with band energies (56 atoms, 36 k-points, bands at 4 k-points): 33 s on 16 vCPUs (Intel Xeon).", "Our DFT code, r²SCAN DFPT Γ-point phonons, permittivity and Born charges with their ground state (56 atoms, 18 k-points, further k-points of its own for the field's response): 5.7 min on 16 vCPUs (Intel Xeon).", "pydefect, finite-size charge corrections, 14 runs: 2 to 4 s each on 4 vCPUs, summing to 32 s.", "Its runs, timed or not, include those on the perfect crystal, and any on an element, but not those behind its hull of competing phases."]}}